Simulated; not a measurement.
{"formula": "Sr2YbS3", "space_group": "P-3m1", "property": "electric field gradients and quadrupole couplings", "method": {"name": "r²SCAN+rVV10", "program": "dft", "known_error": "In our tests on 74 crystals, 83 quadrupole couplings of various elements lay typically 10% from the measured ones, and within 25% four times in five, though small ones can be far off."}, "notes": ["The gradients are for atoms at rest. Vzz is the tensor's principal value of largest size. A coupling is the size of eQVzz/h, for the isotope's tabulated quadrupole moment Q (Stone, IAEA, INDC(NDS)-0833, 2021). A site's number counts its element's sites in the structure's order.", "Spin–orbit coupling is left out, which can move the gradients at and beside Yb. In our tests it moved some heavy elements' by next to nothing, and Bi's in Bi₂Se₃ by over half.", "The remaining notes are on the crystal's structure and ground state.", "r²SCAN binds trivalent Yb too weakly, by about 0.6 eV for each Yb atom beyond its usual error, and divalent YbCl₂ by 0.4, in our tests against measurement."], "caution": "Some of these results are doubtful; see the notes after them.", "structure": {"cell": {"a": 4.131, "c": 10.199}, "sites": [["Sr", "2d", "1/3", "2/3", 0.3272], ["Yb", "1a", 0, 0, 0], ["S", "1b", 0, 0, 0.5], ["S", "2d", "1/3", "2/3", 0.8496]], "relaxed_in": "r²SCAN+rVV10", "starting_structure": "a calculated one from the Open Quantum Materials Database"}, "values": {"sites": {"Sr": {"Vzz_1e21_V_per_m2": -1.13, "asymmetry": 0.0, "isotope": "87Sr", "quadrupole_coupling_size_MHz": 8.32, "highest_NQR_line_MHz": 1.39}, "Yb": {"Vzz_1e21_V_per_m2": null}, "S1": {"Vzz_1e21_V_per_m2": 0.82, "asymmetry": 0.0, "Vzz_axis": "along c", "isotope": "33S", "quadrupole_coupling_size_MHz": 1.38, "highest_NQR_line_MHz": 0.691}, "S2": {"Vzz_1e21_V_per_m2": -0.5, "asymmetry": 0.0, "Vzz_axis": "along c", "isotope": "33S", "quadrupole_coupling_size_MHz": 0.836, "highest_NQR_line_MHz": 0.418}}}, "ground_state": {"method": "r²SCAN+rVV10", "program": "dft", "energy_above_hull_meV_per_atom": 29, "magnetic_order": "none"}, "notes_on_the_results": {"notes": ["In 10²¹ V/m², Vzz comes out as +3.47 (asymmetry 0.00) at Yb. That isn't given as a value, since the f shell may be partly filled, and this calculation can't be relied on for which of its orbitals are filled.", "By Löwdin's projections, S1's p orbital along the axis of Vzz holds 1.59 electrons, and the two across it 1.61 each on average; S2's p orbital along the axis of Vzz holds 1.59 electrons, and the two across it 1.58 each on average. These counts move charge from anions to cations, so they compare only between sites with like neighbours, and to about 0.03 electron. In our tests an imbalance of under 0.2 electron followed the gradient poorly.", "At Sr, a coarser mesh of k-points may change the gradient by up to a quarter, or by 0.04 × 10²¹ V/m² where it is small.", "The remaining notes are on the crystal's structure and ground state.", "r²SCAN puts ytterbium's filled 4f states too high, which often closes a gap. In that functional the crystal's electrons nearly fill whole bands, so the real one may well be a semiconductor.", "Spin–orbit coupling takes the ground state's density of states at the Fermi level from 0.42 to 0.00 per eV per atom."]}, "run_times": {"this_property": ["r²SCAN+rVV10 single point with electric field gradients, 2 runs (6 atoms): 9 s (1,701 k-points) and 14 s (3,087 k-points) on 16 vCPUs (Intel Xeon).", "r²SCAN+rVV10 single point (6 atoms, 576 k-points, spin-polarised): 30 s on 16 vCPUs (Intel Xeon).", "Together these used 14 vCPU-minutes."]}}